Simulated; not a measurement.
{"formula": "Sc4Pd2AuZn", "space_group": "R-3m", "property": "surface energy and work function", "of": {"face": "(0 1 -1 8)", "termination": "Pd, with Sc4AuZn at 0.10 Å beneath it as cut"}, "method": {"name": "r²SCAN on a slab", "program": "dft", "known_error": "In our r²SCAN tests, work functions were 0.2 eV too low on average and up to 0.7 (37 faces of 16 crystals), and five elements' mean surface energies within 21% of measurement; compounds' are untested."}, "notes": ["The surface stress is rough: in our test on one face of a metal, it went from 0.8 to 1.9 N/m with the mesh and the thickness.", "The slab is bare and stoichiometric. A learned potential (PET-OMat) chose its cut and starting positions, from which r²SCAN relaxed it. A reconstruction may have been missed, and no other thickness was tried.", "The values leave out spin–orbit coupling."], "values": {"surface_energy_J_per_m2": 1.28, "work_function_eV": 3.65, "tensile_surface_stress_averaged_over_directions_N_per_m": 1.6, "outer_atoms_move_out_from_slab_middle_A": {"Pd": -0.4}}, "structure": {"cell": {"a": 4.696, "c": 23.162}, "sites": [["Sc", "6c", 0, 0, 0.1247], ["Sc", "6c", 0, 0, 0.3753], ["Pd", "6c", 0, 0, 0.2448], ["Au", "3a", 0, 0, 0], ["Zn", "3b", 0, 0, 0.5]], "relaxed_in": "r²SCAN", "starting_structure": "a calculated one from the Alexandria database", "slab": {"atoms": 40, "thickness_A": 11.8, "surface_cell": {"a": 4.7, "b": 13.31, "gamma": 90.0}}}, "ground_state": {"method": "r²SCAN", "program": "dft", "energy_above_hull_meV_per_atom": 16, "magnetic_order": "none"}, "notes_on_the_results": {"notes": ["The cut breaks 12.8 Sc–Pd (2.78 to 3.02 Å), 12.8 Sc–Sc (3.32 to 3.34 Å), 6.4 Pd–Au (3.40 Å), 6.4 Pd–Zn (3.26 Å), 6.4 Sc–Au (2.88 to 2.89 Å) and 6.4 Sc–Zn (2.88 to 2.89 Å) bonds per nm², for the two new faces together."]}, "run_times": {"this_property": ["The learned potential PET-OMat, first guess at the structure, which DFT may not use (8 atoms): 10 s on 4 vCPUs (Intel Xeon).", "The learned potential PET-OMat, screening and relaxations of candidate slabs, 3 runs (at most 112 atoms): from 41 s (1 face) to 2.2 min (15 faces) on 16 vCPUs (Intel Xeon), summing to 3.6 min.", "r²SCAN relaxation in a fixed cell, 5 runs (cell with vacuum): from 18 s (16 atoms, 64 k-points, 4 steps) to 2.4 min (48 atoms, 20 k-points, 10 steps) on 16 vCPUs (AMD EPYC), summing to 4.9 min.", "r²SCAN single point, 9 runs: from 14 s (16 atoms, 144 k-points, cell with vacuum) to 4.8 min (48 atoms, 42 k-points, cell with vacuum) on 16 vCPUs, summing to 11 min.", "r²SCAN single point (8 atoms, 1,296 k-points): 38 s on 4 vCPUs (AMD EPYC).", "Together these used 5.4 vCPU-hours.", "These runs were for 5 cuts of its faces together."]}}